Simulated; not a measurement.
{"formula": "CdC2H3PO3·H2O", "space_group": "Pmn2_1", "property": "Bader charges", "method": {"name": "r²SCAN+rVV10, with Bader's analysis of the density", "program": "our DFT code", "known_error": "In our tests on over 100 crystals, our DFT code's and VASP's mean charges of an element differed by 0.01 e in the median, and by about 0.3 e at most, in perchlorates, where our DFT code's match a calculation with all the electrons."}, "notes": ["Sites are numbered by element in the order of the structure's list, and are given only where an element's atoms differ by 0.05 e or more.", "A Bader charge is not an oxidation state: in a salt it's usually smaller, and in an alloy it also counts how the atoms share the space.", "Our own script averages the atoms' charges, and gives any maximum of the density on a bond between two like atoms of a non-metal or metalloid to those atoms.", "The remaining notes are on the crystal's structure and ground state.", "The gap in r²SCAN+rVV10 is typically 20 to 30% too narrow, by our tests."], "caution": "The crystal's structure or ground state is in some doubt; see the notes after the results.", "structure": {"cell": {"a": 5.8, "b": 8.842, "c": 5.05}, "sites": [["Cd", "2a", 0, 0.039, 0], ["H", "2a", 0, 0.407, 0.2966], ["H", "2a", 0, 0.5965, 0.1406], ["H", "2a", 0, 0.5283, 0.7352], ["H", "4b", 0.1333, 0.2013, 0.5482], ["C", "2a", 0, 0.5289, 0.3195], ["C", "2a", 0, 0.5958, 0.5556], ["P", "2a", 0, 0.7972, 0.5768], ["O", "2a", 0, 0.2094, 0.6662], ["O", "2a", 0, 0.8567, 0.2966], ["O", "4b", 0.2129, 0.8517, 0.7371]], "relaxed_in": "r²SCAN+rVV10", "starting_structure": "a measured one from the Crystallography Open Database"}, "values": {"mean_charges_e": {"Cd": 1.42, "H": 0.3, "C": -0.41, "P": 3.67, "O": -1.44}, "charges_of_unlike_sites_e": {"H1": 0.07, "H2": 0.07, "H3": 0.08, "H4": 0.63, "C1": -0.06, "C2": -0.75, "O1": -1.23, "O2": -1.54, "O3": -1.5}, "mean_basin_volumes_Å3": {"Cd": 14.4, "H": 4.5, "C": 13.7, "P": 3.5, "O": 15.5}}, "ground_state": {"method": "r²SCAN+rVV10", "program": "our DFT code", "energy_above_hull_meV_per_atom": 140, "magnetic_order": "none"}, "notes_on_the_results": {"notes": ["The remaining notes are on the crystal's structure and ground state.", "The crystal's relaxation moved far from the starting structure.", "Its volume ends 10% smaller and its cell's b ends 10% shorter than in the measured structure from which it began. The calculation leaves out thermal and zero-point expansion."]}, "run_times": {"this_property": ["Our DFT code, r²SCAN+rVV10 single point with Bader charges (26 atoms, 150 k-points): 14 s on 16 vCPUs (AMD EPYC)."]}}